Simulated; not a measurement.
{"formula": "BaGaPaO5", "space_group": "C2/c", "property": "Bader charges", "method": {"name": "r²SCAN, with Bader's analysis of the density", "program": "our DFT code", "known_error": "In our tests on over 100 crystals, our DFT code's and VASP's mean charges of an element differed by 0.01 e in the median, and by about 0.3 e at most, in perchlorates, where our DFT code's match a calculation with all the electrons."}, "notes": ["Sites are numbered by element in the order of the structure's list, and are given only where an element's atoms differ by 0.05 e or more.", "A Bader charge is not an oxidation state: in a salt it's usually smaller, and in an alloy it also counts how the atoms share the space.", "Our own script averages the atoms' charges, and gives any maximum of the density on a bond between two like atoms of a non-metal or metalloid to those atoms.", "The values leave out spin–orbit coupling.", "The remaining notes are on the crystal's structure and ground state.", "Few compounds of Pa have been made, so a missing competing phase is likelier than usual.", "Where empty 5f levels set the gap, that in r²SCAN can be far narrower than a hybrid functional's, and we haven't tested it against measurement.", "With spin–orbit coupling a gap in r²SCAN is usually too narrow, so it needn't be nearer the real one than the gap without."], "structure": {"cell": {"a": 7.31, "b": 9.894, "c": 7.99, "beta": 112.86}, "sites": [["Ba", "4e", 0, 0.3369, 0.25], ["Ga", "4e", 0, 0.6856, 0.25], ["Pa", "4a", 0, 0, 0], ["O", "4e", 0, 0.0746, 0.25], ["O", "8f", 0.095, 0.2045, 0.6121], ["O", "8f", 0.1911, 0.4323, 0.9035]], "relaxed_in": "r²SCAN", "starting_structure": "a calculated one from the Alexandria database"}, "values": {"mean_charges_e": {"Ba": 1.63, "Ga": 1.92, "Pa": 2.98, "O": -1.31}, "charges_of_unlike_sites_e": {"O1": -1.25, "O2": -1.32, "O3": -1.31}, "mean_basin_volumes_Å3": {"Ba": 25.1, "Ga": 9.5, "Pa": 15.7, "O": 16.6}}, "ground_state": {"method": "r²SCAN", "program": "our DFT code", "energy_above_hull_meV_per_atom": 36, "magnetic_order": "none"}, "run_times": {"this_property": ["Our DFT code, r²SCAN single point with Bader charges (16 atoms, 180 k-points): 15 s on 16 vCPUs (AMD EPYC)."]}}